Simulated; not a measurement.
{"formula": "Ba2Mg(BO3)2", "space_group": "R-3m", "property": "point defect", "of": {"defect": "Al on Mg's site"}, "method": {"name": "r²SCAN supercell at one k-point, searched from several starting structures in PBEsol, corrected for its size, and set against HSE06's band edges", "program": "VASP 6.6.1, with our DFT code for the band edges and the permittivity, and pydefect 0.10.1 for the correction"}, "notes": ["Charges from +1 to −1 were calculated, in a supercell of 66 atoms whose images lie 9.9 Å apart. There, at one mean-value k-point, away from Γ, VASP relaxed eleven defect structures with PBEsol, and then, with r²SCAN, the best at each charge that the defect held. A relaxation stops, often at its first step in the second functional, once it is predicted to gain under 4 meV more in the first or 8 meV in the second, and that gain is counted. One that runs out of steps may have up to 50 meV left. The size correction (after Kumagai and Oba) uses a static permittivity of 10.7 to 12.5 by axis.", "The remaining notes are on the crystal's structure and ground state.", "The gap in r²SCAN is typically 20 to 30% too narrow, by our tests."], "caution": "Some of these results are doubtful; see the notes after them.", "structure": {"cell": {"a": 5.352, "c": 16.563}, "sites": [["Ba", "6c", 0, 0, 0.2238], ["Mg", "3a", 0, 0, 0], ["B", "6c", 0, 0, 0.4101], ["O", "18h", 0.1495, 0.8505, 0.5908]], "relaxed_in": "r²SCAN", "starting_structure": "a measured one from the Crystallography Open Database"}, "values": {"host_band_gap_eV": 6.61, "stable_charges": [1, -1], "transition_levels": [{"charges": "+1/-1", "above_valence_band_eV": 4.96, "below_conduction_band_eV": 1.65}], "formation_energy_with_fermi_level_at_valence_band_top_eV": {"+1": -2.9, "-1": 7.02}, "formation_energy_with_fermi_level_in_mid_gap_eV": 0.4, "growth_for_these_energies": {"favours_the_defect": "most", "chemical_potentials_from_elements_at_0_K_eV": {"Al": -1.74, "Mg": -1.94}, "in_equilibrium_with": ["solid Ba₃(BO₃)₂ from our own calculations", "solid BaB₆ from the Materials Project", "solid BaAl₂O₄ from the Materials Project", "solid Ba₈Al₁₀O₅(BO₃)₁₂ from the Materials Project"]}}, "ground_state": {"method": "r²SCAN", "program": "our DFT code", "energy_above_hull_meV_per_atom": 0, "magnetic_order": "none"}, "notes_on_the_results": {"notes": ["Aligned by the mean electrostatic potential, HSE06's valence-band top lies 0.86 eV below r²SCAN's, and its conduction-band bottom 0.24 eV above r²SCAN's, whose gap is 5.50 eV with the supercell's settings. Unless it is said below, a deep level stays put while those edges move, so its depth changes by that edge's shift.", "The level (+1/−1) takes more than one electron at once (negative U), and there the charge 0 lies 0.36 eV higher with its electron self-trapped (and its self-interaction taken out).", "At a charge of +1, it has 6 O at 1.97 Å, where Mg had 6 O at 2.12 Å. At a charge of −1, it has 6 O at 1.88 to 2.02 Å, where Mg had 6 O at 2.12 Å.", "The following capture's numbers are only for information, and aren't settled, since one of its two states is never stable. At a charge of 0 the defect can capture a hole from the valence-band top, which frees 5.32 eV. The atoms then move, by 2.2 amu^½ Å in mass-weighted distance, and give 2.00 eV to phonons, so the emission peaks at 3.33 eV. Of that relaxation, 0.38 eV is the correction for the cell's size, mostly for the ions' polarisation beyond it. The motion and its forces are only those within the cell. By the forces that set off that motion, the phonons' mean energy is 94 meV, and so the Huang–Rhys factor is 21. That makes the band 1.02 eV wide at half its height in the cold, and 1.05 eV at 300 K. The two states' parabolas cross 1.4 eV up, which is the classical barrier to capture without light. Any error in HSE06's gap passes into these energies. This capture is at the level (+1/0), 5.32 eV above the valence-band top and 1.28 eV below the conduction-band bottom. That isn't among the levels above, since the state at a charge of 0 misses being stable by 0.36 eV where it comes nearest. In that state the electron traps itself. 35% of its orbital is on one B, with 22% on one Ba and 33% in all on three O nearby. The B's 3 bonds to O, of 1.38 to 1.42 Å, lengthen by between 0.08 and 0.13 Å. The B moves 0.34 Å out of the plane of those three.", "With the Fermi level at the valence-band top, the formation energy is 2.42 eV at a charge of 0. By these runs that charge is never stable.", "O₂ is taken as no richer than at 1000 K and 1 bar, and all else is at 0 K. With the Fermi level less than 2.90 eV above the valence-band top its energy is below zero, so it would form until it had pushed the Fermi level back.", "Only the nearest neighbours are listed, so longer bonds may be left out. HSE06 often makes so wide a gap too narrow, by a few tenths of an eV or, in the widest, by over 2 eV, so levels may lie further from one edge or both than is given, and one just inside the true gap may be missed. The edges' error also passes into the formation energies of charged states, and of those with a shallow or localised carrier."], "on_the_method": {"known_error": "Twenty donors' levels were 0.15 eV from measured ones on average, but the seven deeper than 0.1 eV were 0.4 off and the worst 1.4; formation energies were 0.5 eV off for Schottky and Frenkel pairs, nearly all in halides, and a like calculation of neutral oxygen vacancies was 0.8 eV off."}}, "run_times": {"this_property": ["Our DFT code, r²SCAN single point (11 atoms, 108 k-points): 3 s on 4 vCPUs (AMD EPYC 9R45).", "Our DFT code, HSE06 single point with band energies (11 atoms, 50 k-points, bands at 1 k-point): 16 s on 16 vCPUs (AMD EPYC).", "Our DFT code, r²SCAN single point with band energies (11 atoms, 196 k-points, bands at 4 k-points): 7 s on 4 vCPUs (AMD EPYC).", "Our DFT code, r²SCAN DFPT Γ-point phonons, permittivity and Born charges with their ground state (11 atoms, 108 k-points, further k-points of its own for the field's response): 48 s on 4 vCPUs (Intel Xeon 6975P-C).", "pydefect, finite-size charge corrections, 17 runs: 2 to 5 s each on 4 vCPUs, summing to 42 s.", "Its runs, timed or not, include those on the perfect crystal, and any on an element, but not those behind its hull of competing phases."]}}